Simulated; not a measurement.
{"formula": "PbPdO2", "space_group": "Imma", "property": "Raman spectrum", "method": {"name": "harmonic modes at Γ, from force constants by perturbation theory in r²SCAN", "program": "The DFT code, with our own scripts for the modes and their symmetries", "known_error": "In our tests on 8 metals, half of 23 measured Raman lines were met within 2.1%, but three were 13 to 15% off."}, "notes": ["Only a few kinds of bond are examined in naming a mode's motion, so it may also stretch others.", "The lines' areas aren't calculated.", "The k-points can move a metal's low modes far: in our tests a denser mesh raised one by half in one metal, and made a large imaginary one real in another.", "The vibrations are calculated without spin–orbit coupling, which can shift them with such heavy atoms."], "caution": "Some of these results are doubtful; see the notes after them.", "values": {"lines_allowed_by_symmetry": 9, "strongest_line_cm-1": null, "strongest_line_percent_of_area": null, "strongest_line_efficiency_1e-9_per_cm_per_sr": null, "total_efficiency_1e-9_per_cm_per_sr": null, "lines": [{"frequency_cm-1": 68, "symmetry": "B3g", "kinetic_energy_and_motion": "Pb 99%"}, {"frequency_cm-1": 115, "symmetry": "B2g", "kinetic_energy_and_motion": "Pb 99%"}, {"frequency_cm-1": 126, "symmetry": "Ag", "kinetic_energy_and_motion": "Pb 99%"}, {"frequency_cm-1": 301, "symmetry": "B1g", "kinetic_energy_and_motion": "O 100%"}, {"frequency_cm-1": 375, "symmetry": "B3g", "kinetic_energy_and_motion": "O 99%"}, {"frequency_cm-1": 406, "symmetry": "B2g", "kinetic_energy_and_motion": "O 99%"}, {"frequency_cm-1": 456, "symmetry": "Ag", "kinetic_energy_and_motion": "O 99%"}, {"frequency_cm-1": 499, "symmetry": "B1g", "kinetic_energy_and_motion": "O 100%; stretches Pd–O"}, {"frequency_cm-1": 553, "symmetry": "B3g", "kinetic_energy_and_motion": "O 100%; stretches Pd–O"}], "optical_modes_by_where_symmetry_allows_them": {"Raman": "2Ag + 2B1g + 2B2g + 3B3g", "infrared": "4B1u + 3B2u + 3B3u", "neither Raman nor infrared": "2Au"}}, "structure": {"cell": {"a": 5.465, "b": 9.458, "c": 4.711}, "sites": [["Pb", "4e", 0, 0.25, 0.4778], ["Pd", "4a", 0, 0, 0], ["O", "8g", 0.25, 0.5998, 0.25]], "relaxed_in": "r²SCAN", "starting_structure": "a measured one from the Crystallography Open Database"}, "ground_state": {"method": "r²SCAN", "program": "dft", "energy_above_hull_meV_per_atom": 0, "magnetic_order": "none"}, "notes_on_the_results": {"notes": ["In r²SCAN the crystal has no gap, so any laser would be in resonance.", "A separate calculation of its harmonic spectrum, by frozen waves, found no imaginary mode at its own wavevectors.", "The remaining notes are on the crystal's structure and ground state.", "The ground state's bands, in r²SCAN, touch or overlap only slightly, and that functional can close a real gap."]}, "run_times": {"this_property": ["r²SCAN DFPT Γ-point phonons with their ground state (8 atoms, 784 k-points): 16 min on 16 vCPUs (Intel Xeon)."]}}